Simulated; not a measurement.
{"material": "amorphous Ga₈₇Zn₇Sn₆ oxide", "family": "amorphous oxide semiconductors", "design": {"base": "Ga", "second": "Sn", "second_percent": 6, "third": "Zn", "third_percent": 7, "fourth": null, "fourth_percent": 0}, "nominal_atomic_percent": {"Ga": 34.87, "O": 59.92, "Sn": 2.4, "Zn": 2.81}, "method": "One cell of this glass, which learned potentials quenched from the melt and DFT then relaxed. One cell's values scatter about the glass's. Springs kept the hot anions from pairing. So fast a quench leaves more disorder than a real glass has, and the composition may really crystallise or unmix. VASP then calculated the cells in r²SCAN+rVV10 at one k-point, without spin. A cell counts as relaxed if no force is over 0.15 eV/Å. A learned potential proposes how the ions follow a strain or a field, and directions in which it slides are pinned. That can leave one cell's modulus a fifth too high. The moduli are Voigt's averages, an upper bound. Neighbours are counted within 1.32 times the cation's usual distance to its three nearest anions, and their means are over the cations. The mean bond length averages each kind of bond's median. The formation energy is from the elements' crystals and molecules, whose runs had their own cutoff and k-meshes, with no correction. The electrons' responses are plain r²SCAN's. The spectrum is of independent electrons on a finer mesh, with the empty bands raised by HSE06's shift. Tauc's line is fitted where α is 30,000 to 200,000 per cm, and no gap is given where it ends well below the cells' lowest transitions. The index is at 633 nm, from ε∞ in a finite field, with that spectrum's dispersion.", "check_against_measurements": {"summary": "Against measurements on dense films and bulk glasses of oxides and oxynitrides, this method's mean error, and its root-mean-square error in a change, were: density 1% low and 5% (45 cases); Young's modulus 18% low and 21% (29 cases); index 1% high and 3% (34 cases); dielectric constant κ 3% low and 37% (76 cases); Tauc gap 13% low and 23% (31 cases, and 1 with no value). Over amorphous materials of all sorts, they were 1% high and 2% for 50 bond lengths, and 1% high and 13% for 53 coordination numbers. No formation energy or thermal conductivity was compared.", "properties": {"density": {"bar": "met", "least_change_taken_as_resolved": "12%"}, "Young's modulus": {"bar": "missed, with an error in a change of 21% (23% among films), against a bar of 11% and 64% for predicting no change", "least_change_taken_as_resolved": "26%"}, "refractive index": {"bar": "missed, with an error in a change of 4.1% among films, against a bar of 3.5% and 19% for predicting no change", "least_change_taken_as_resolved": "7%"}, "dielectric constant κ": {"bar": "missed, with an error in a change of 37% (45% among films), against a bar of 15% and 90% for predicting no change", "least_change_taken_as_resolved": "57%"}, "mean bond length": {"bar": "missed, with an error in a change of 2.7% among films, against a bar of 2% and 22% for predicting no change", "least_change_taken_as_resolved": "4%"}, "mean coordination number": {"bar": "missed, with an error in a change of 13% (15% among films), against a bar of 10% and 69% for predicting no change", "least_change_taken_as_resolved": "17%"}}}, "atoms_in_the_cell": {"Ga": 34, "O": 59, "Sn": 3, "Zn": 2}, "density_g_per_cm3": 5.254, "youngs_modulus_gpa": 93.919, "mean_coordination": 4.436, "mean_bond_length_angstrom": 1.9, "formation_energy_ev_per_atom": -1.953, "static_dielectric_constant": 11.599, "refractive_index": 1.895, "bulk_modulus_gpa": 86.803, "shear_modulus_gpa": 35.584, "electronic_dielectric_constant": 3.479, "hse06_gap_between_levels_at_gamma_ev": 3.116, "failures": [], "structure_from_the_learned_potential": {"cubic_cell_side_angstrom": 10.664, "positions_angstrom": {"Ga": [[4.31, 8.121, 3.833], [4.582, 0.818, 6.535], [5.024, 6.49, 6.755], [10.611, 9.673, 2.138], [10.471, 7.961, 7.033], [3.35, 9.916, 1.341], [2.379, 1.47, 9.778], [3.492, 2.516, 1.813], [4.336, 3.617, 8.081], [0.019, 9.877, 9.438], [0.09, 1.158, 4.095], [6.539, 3.467, 2.245], [7.322, 2.82, 9.89], [5.31, 0.764, 3.4], [7.01, 5.834, 10.46], [8.817, 7.009, 1.87], [1.299, 4.069, 3.317], [8.198, 0.317, 0.378], [2.813, 2.495, 5.193], [1.836, 9.808, 5.188], [3.669, 7.316, 9.923], [6.221, 8.758, 0.342], [1.84, 7.261, 2.012], [10.469, 3.302, 8.885], [6.737, 6.096, 4.131], [3.122, 9.601, 8.018], [7.662, 1.283, 5.468], [7.352, 7.863, 7.848], [7.367, 9.307, 3.21], [4.528, 5.663, 1.63], [9.9, 3.524, 6.015], [10.537, 0.636, 6.914], [6.298, 10.602, 8.507], [10.345, 2.36, 1.104]], "O": [[4.384, 8.922, 0.121], [4.221, 6.597, 5.069], [6.921, 1.015, 9.837], [0.209, 2.531, 7.268], [4.357, 9.903, 2.918], [2.48, 8.255, 4.344], [3.276, 4.291, 1.403], [10.657, 7.305, 1.428], [9.765, 9.952, 0.393], [6.536, 5.582, 5.91], [0.514, 9.957, 3.891], [3.427, 10.024, 6.222], [6.933, 10.064, 1.465], [3.997, 5.341, 7.699], [8.908, 5.936, 0.231], [10.624, 8.045, 8.988], [6.986, 7.266, 1.069], [1.823, 10.499, 9.137], [7.738, 2.858, 3.39], [8.065, 2.937, 6.139], [10.498, 3.169, 4.322], [9.42, 5.1, 6.741], [7.036, 9.089, 9.335], [0.664, 2.223, 10.187], [0.715, 4.839, 9.379], [2.332, 2.489, 3.222], [6.676, 4.083, 0.473], [4.466, 0.186, 8.456], [0.053, 3.988, 1.859], [5.261, 2.091, 2.106], [6.231, 7.934, 3.825], [3.31, 3.032, 9.544], [5.704, 5.042, 2.906], [8.724, 8.209, 6.782], [4.952, 6.112, 10.524], [3.048, 7.864, 8.361], [2.145, 6.564, 0.153], [3.052, 1.01, 0.803], [5.684, 8.103, 7.194], [0.739, 9.588, 6.727], [8.593, 2.104, 0.615], [10.475, 0.987, 2.28], [6.17, 3.443, 8.374], [4.491, 1.579, 4.789], [1.462, 5.946, 3.311], [3.748, 7.19, 2.278], [0.917, 6.68, 6.482], [8.381, 5.88, 3.283], [1.489, 1.134, 5.395], [9.63, 0.282, 8.453], [6.919, 0.199, 4.095], [1.726, 9.11, 1.509], [2.204, 4.262, 5.084], [7.212, 6.138, 8.632], [6.455, 0.574, 6.765], [9.429, 0.769, 5.408], [8.68, 3.63, 8.956], [3.605, 2.38, 6.929], [8.995, 8.697, 2.755]], "Sn": [[0.06, 6.499, 10.231], [7.608, 4.539, 7.349], [2.236, 6.306, 5.168]], "Zn": [[2.395, 4.557, 10.325], [9.138, 4.096, 3.131]]}}, "structure_relaxed_by_dft": {"cubic_cell_side_angstrom": 10.631, "positions_angstrom": {"Ga": [[4.301, 8.102, 3.834], [4.597, 0.846, 6.507], [4.988, 6.524, 6.788], [10.576, 9.651, 2.12], [10.438, 7.886, 6.978], [3.34, 9.841, 1.304], [2.404, 1.44, 9.716], [3.447, 2.465, 1.81], [4.325, 3.622, 8.088], [0.016, 9.838, 9.368], [0.138, 1.192, 4.06], [6.507, 3.419, 2.288], [7.278, 2.814, 9.884], [5.28, 0.734, 3.375], [6.954, 5.806, 10.452], [8.778, 6.963, 1.877], [1.334, 4.071, 3.251], [8.168, 0.312, 0.372], [2.809, 2.482, 5.179], [1.837, 9.776, 5.178], [3.66, 7.23, 9.84], [6.207, 8.739, 0.324], [1.817, 7.232, 1.994], [10.436, 3.267, 8.862], [6.688, 6.072, 4.157], [3.157, 9.56, 7.969], [7.649, 1.418, 5.315], [7.352, 7.86, 7.818], [7.354, 9.271, 3.209], [4.489, 5.614, 1.661], [9.921, 3.607, 6.018], [10.499, 0.652, 6.852], [6.329, 10.589, 8.426], [10.309, 2.357, 1.08]], "O": [[4.367, 8.851, 0.078], [4.231, 6.58, 5.073], [6.879, 1.011, 9.812], [0.24, 2.549, 7.237], [4.315, 9.851, 2.906], [2.464, 8.215, 4.338], [3.177, 4.266, 1.491], [10.606, 7.253, 1.408], [9.739, 9.919, 0.369], [6.501, 5.581, 5.945], [0.561, 9.954, 3.852], [3.456, 9.996, 6.166], [6.903, 10.035, 1.471], [3.979, 5.363, 7.755], [8.854, 5.886, 0.23], [10.554, 7.995, 8.939], [6.942, 7.242, 1.09], [1.83, 10.438, 9.076], [7.68, 2.78, 3.484], [8.092, 3.008, 6.136], [10.498, 3.226, 4.313], [9.412, 5.17, 6.792], [7.07, 9.078, 9.305], [0.678, 2.184, 10.146], [0.711, 4.81, 9.34], [2.249, 2.392, 3.203], [6.641, 4.06, 0.526], [4.475, 0.2, 8.424], [0.037, 3.994, 1.827], [5.229, 2.063, 2.078], [6.217, 7.905, 3.828], [3.33, 3.023, 9.566], [5.662, 4.987, 2.949], [8.692, 8.163, 6.692], [4.918, 6.023, 10.508], [3.079, 7.81, 8.264], [2.131, 6.532, 0.132], [3.038, 0.968, 0.783], [5.678, 8.153, 7.169], [0.723, 9.535, 6.697], [8.534, 2.113, 0.653], [10.39, 0.992, 2.264], [6.155, 3.453, 8.377], [4.484, 1.612, 4.752], [1.404, 5.952, 3.309], [3.728, 7.16, 2.282], [0.958, 6.6, 6.496], [8.333, 5.824, 3.295], [1.482, 1.133, 5.43], [9.588, 0.309, 8.406], [6.878, 0.181, 4.085], [1.702, 9.069, 1.473], [2.299, 4.259, 4.994], [7.166, 6.149, 8.625], [6.475, 0.677, 6.71], [9.403, 0.817, 5.335], [8.652, 3.622, 8.957], [3.588, 2.394, 6.927], [8.986, 8.658, 2.76]], "Sn": [[0.031, 6.453, 10.187], [7.596, 4.553, 7.362], [2.246, 6.284, 5.139]], "Zn": [[2.37, 4.527, 10.318], [9.099, 4.049, 3.141]]}}, "run_times": ["melt and quench on the learned potential PET-MAD-S 1.6 (with VASP's single points, to correct its pressure), 6 runs (97 to 102 atoms): 1,795 to 9,008 s each on 16 vCPUs (AMD EPYC, Intel Xeon).", "r²SCAN+rVV10 relaxation in VASP, 6 runs (97 to 102 atoms): 881 to 4,654 s each on 16 vCPUs (AMD EPYC, Intel Xeon).", "r²SCAN response to a field in VASP, 4 runs (97 to 98 atoms): 1,165 to 3,365 s each on 16 vCPUs (AMD EPYC, Intel Xeon).", "r²SCAN+rVV10 force constants in VASP, 4 runs (97 to 98 atoms): 1,291 to 2,692 s each on 16 vCPUs (AMD EPYC).", "r²SCAN+rVV10 elastic constants in VASP, 6 runs (97 to 102 atoms): 2,093 to 2,603 s each on 16 vCPUs (AMD EPYC, Intel Xeon).", "HSE06 levels in VASP, 4 runs (97 to 98 atoms): 289 to 401 s each on 16 vCPUs (AMD EPYC).", "r²SCAN optical spectrum in VASP, 4 runs (97 to 98 atoms): 1,434 to 2,786 s each on 16 vCPUs (AMD EPYC, Intel Xeon)."]}